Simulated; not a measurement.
{"formula": "Cr3Mn", "space_group": "P4/mmm", "property": "magnetic moments under pressure", "method": {"name": "r²SCAN, from cells of slightly less and more volume with the shape and atoms relaxed, at 0 K", "program": "dft", "known_error": "In our tests of r²SCAN on three strongly magnetic metals, the net moment's fall with pressure was within 12% of the measured one in two of them, but three times too small in YFe₂, and in 29 crystals whose d ln m/d ln V was 1 or more, another meta-GGA found no magnetic order in half, and typically differed by a factor of two in the rest."}, "notes": ["r²SCAN can give V, Cr or Mn moments that are too large, or that the real metal lacks, and may then make it far too soft. In one test, on ten metals in which a third or more of the atoms were of those elements and had at least 1 μB, three bulk moduli were 24 to 43% below the measured ones, and the rest within 18%.", "The remaining notes are on the crystal's structure and ground state.", "r²SCAN puts the magnetic metals Cr, Fe and Co too low in energy beside many of their compounds, so one that has been made can seem unstable, most of all where that element is among its competing phases.", "r²SCAN can give a metal moments that are too large, or that the real one lacks, and can choose the wrong order.", "r²SCAN's large moments on Cr made several metals' volumes over 5% too large in our tests."], "caution": "Some of these results are doubtful; see the notes after them.", "structure": {"cell": {"a": 2.99, "c": 6.034}, "sites": [["Cr", "1a", 0, 0, 0], ["Cr", "2h", 0.5, 0.5, 0.2473], ["Mn", "1b", 0, 0, 0.5]], "relaxed_in": "r²SCAN", "starting_structure": "a calculated one from the Alexandria database"}, "values": {"log_moment_slope_with_log_volume": 1.6, "hydrostatic_bulk_modulus_GPa": 64.1}, "ground_state": {"method": "r²SCAN", "program": "dft", "energy_above_hull_meV_per_atom": 23, "magnetic_order": "ferrimagnetic"}, "notes_on_the_results": {"notes": ["With 2% less and more volume (steps of 0.02 in ln V), and the shape and atoms relaxed, in the same magnetic order, the pressure changes by +1.18 and −1.38 GPa, which is a bulk modulus of 64.1 GPa. Each 1% of volume changes a by 0.30% and c by 0.40%.", "The integral of the spin density's size, which is 3.12 μB per atom, changes by −3.47% when squeezed and by +2.94% when stretched, so d ln m/d ln V is 1.60. The net moment changes by +0.052 and −0.053 μB per formula unit.", "Its elastic constants give a hydrostatic bulk modulus of 60.5 GPa instead, so the modulus and any slopes are rough."]}, "run_times": {"this_property": ["r²SCAN relaxation in a fixed cell, 5 runs (4 atoms, 3,872 k-points, spin-polarised): from 10 s (1 step) to 20 s (3 steps) on 16 vCPUs, summing to 79 s."]}}